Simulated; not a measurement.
{"formula": "Nd3FeGaSe7", "space_group": "P6_3", "property": "surface energy and band edges", "of": {"face": "(1 1 -2 0)", "termination": "half a plane of Se, with Se at 0.17 Å, Nd at 0.99 Å, Nd at 1.31 Å, Se at 1.41 Å, half a plane of Se at 1.61 Å, NdSe2 at 3.17 Å, Fe2Ga2Se2 at 3.40 Å, NdSe2 at 3.64 Å and 2 Se at 5.16 Å beneath it as cut"}, "method": {"name": "r²SCAN on a slab", "program": "our DFT code"}, "notes": ["The cut isn't flat, but goes round some atoms.", "The cut breaks 10.3 Nd–Se (2.94 to 3.27 Å) and 6.8 Fe–Se (2.62 to 2.72 Å) bonds per nm², for the two new faces together.", "The slab is bare and stoichiometric. A learned potential (PET-OMat) chose its cut and starting positions, from which r²SCAN relaxed it, with its middle held.", "The remaining notes are on the crystal's structure and ground state.", "Nd is calculated as trivalent, with its 4f electrons held in the core, so their moment and levels are left out. Its PAW file is pslibrary's, regenerated with an added f projector that was set by agreement with VASP.", "r²SCAN can choose the wrong magnetic order, or give one to a crystal that really has none."], "caution": "Some of these results are doubtful; see the notes after them.", "structure": {"cell": {"a": 10.313, "c": 6.507}, "sites": [["Nd", "6c", 0.158, 0.3762, 0], ["Fe", "2a", 0, 0, 0.319], ["Ga", "2b", "1/3", "2/3", 0.4186], ["Se", "2b", "1/3", "2/3", 0.7847], ["Se", "6c", 0.088, 0.5654, 0.2718], ["Se", "6c", 0.1019, 0.2365, 0.5787]], "relaxed_in": "r²SCAN", "starting_structure": "a measured one from the Crystallography Open Database", "slab": {"atoms": 48, "thickness_A": 10.3, "surface_cell": {"a": 6.51, "b": 17.95, "gamma": 90.0}}}, "values": {"surface_energy_J_per_m2": null, "ionisation_energy_eV": null, "electron_affinity_eV": null}, "ground_state": {"method": "r²SCAN", "program": "our DFT code", "energy_above_hull_meV_per_atom": 4, "magnetic_order_without_4f_moments": "antiferromagnetic", "kind_of_order_is_decided_in_this_method": false}, "notes_on_the_results": {"notes": ["More than 3.5 Å below the face, neighbouring atoms move 0.6 Å against each other as the slab relaxes, so it may no longer be a piece of this crystal. So its figures are unreliable, and none is given as a value.", "The remaining notes are on the crystal's structure and ground state.", "The magnetic order is undecided, since the states that were compared may fill their orbitals differently.", "A distortion to a lower symmetry strains the crystal by up to 0.5% and shifts atoms by up to 0.04 Å, which is averaged out in the structure that is given.", "Without a U, the gap in r²SCAN of a compound with moments on an open d shell can be several times too narrow."], "on_the_method": {"known_error": "None applies, since it gives no value."}}, "run_times": {"this_property": ["The learned potential PET-OMat, first guess at the structure, which DFT may not use (48 atoms): 11 s on 4 vCPUs (AMD EPYC).", "The learned potential PET-OMat, screening and relaxations of candidate slabs, 4 runs (at most 96 atoms): from 2.3 min (1 face) to 6.2 min (8 faces) on 16 vCPUs (AMD EPYC), summing to 14 min.", "Our DFT code, r²SCAN single point, 15 runs (spin-polarised): from 70 s (48 atoms, 3 k-points, cell with vacuum) to 33 min (144 atoms, 6 k-points, cell with vacuum) on 16 vCPUs, summing to 2.6 h.", "Our DFT code, r²SCAN single point, 2 runs (spin-polarised): 37 min (48 atoms, 195 k-points) and 46 min (144 atoms, 15 k-points, cell with vacuum) on 32 vCPUs (Intel Xeon).", "Our DFT code, r²SCAN single point, out of memory, 2 runs (144 atoms, 24 k-points, spin-polarised, cell with vacuum): 16 to 31 s each on 16 vCPUs (Intel Xeon).", "Our DFT code, r²SCAN relaxation in a fixed cell, 4 runs (spin-polarised, cell with vacuum): from 5.4 min (48 atoms, 12 k-points, 6 steps) to 15 min (96 atoms, 8 k-points, 5 steps) on 16 vCPUs, summing to 44 min.", "Our DFT code, r²SCAN relaxation in a fixed cell (96 atoms, 12 k-points, spin-polarised, cell with vacuum, 7 steps): 15 min on 32 vCPUs (Intel Xeon).", "Our DFT code, r²SCAN single point with band energies, 4 runs (spin-polarised): from 52 s (24 atoms, 12 k-points, bands at 1 k-point) to 38 min (96 atoms, 15 k-points, bands at 17 k-points, cell with vacuum) on 16 vCPUs (Intel Xeon), summing to 74 min.", "Our DFT code, HSE06 single point with band energies, 2 runs (24 atoms, 12 k-points, spin-polarised): 17 min (bands at 1 k-point) and 22 min (bands at 2 k-points) on 32 vCPUs (Intel Xeon).", "Our DFT code, HSE06 single point, with its SCF unconverged, 2 runs (48 atoms, 6 k-points, spin-polarised, cell with vacuum): 32 to 63 min each on 32 vCPUs (Intel Xeon).", "Our DFT code, HSE06 single point (48 atoms, 3 k-points, spin-polarised, cell with vacuum): 2.5 h on 32 vCPUs (Intel Xeon).", "Together these used 282 vCPU-hours.", "These runs were for 7 cuts of its faces together."]}}